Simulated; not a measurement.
{"formula": "Ni4Zn3Al", "space_group": "P4/mmm", "property": "plasma frequency and Fermi velocity", "method": {"name": "r²SCAN", "program": "The DFT code and BoltzTraP2 26.3.1", "known_error": "In our tests on 28 metals, its plasma frequencies missed the measured ones by 13% in the median and were mostly too high, most of all in the magnets Fe and FeSn, at 1.7 and 2.6 times the measured."}, "notes": ["BoltzTraP2 interpolated the bands from 3575 irreducible k-points. The sums over the Fermi surface are at 300 K, without spin–orbit coupling. The plasma frequency is Drude's, unscreened. All electrons are taken to have one mean free path λ, which isn't calculated. Correlations that make electrons heavier are left out."], "structure": {"cell": {"a": 2.715, "c": 12.621}, "sites": [["Ni", "2g", 0, 0, 0.1253], ["Ni", "2g", 0, 0, 0.3787], ["Zn", "1c", 0.5, 0.5, 0], ["Zn", "2h", 0.5, 0.5, 0.2499], ["Al", "1d", 0.5, 0.5, 0.5]], "relaxed_in": "r²SCAN", "starting_structure": "a calculated one from the Alexandria database"}, "values": {"plasma_frequency_eV": 5.93, "rms_fermi_velocity_1e5_m_per_s": 6.44, "resistivity_times_mean_free_path_1e-16_ohm_m2": 10.1, "lowest_plasma_frequency_eV": 5.0, "highest_plasma_frequency_eV": 7.47, "resistivity_times_mean_free_path_along_best_axis_1e-16_ohm_m2": 7.48, "resistivity_times_mean_free_path_along_worst_axis_1e-16_ohm_m2": 12.3}, "ground_state": {"method": "r²SCAN", "program": "dft", "energy_above_hull_meV_per_atom": 3, "magnetic_order": "none"}, "notes_on_the_results": {"notes": ["The plasma frequency is 5.00 eV in the ab plane and 7.47 along c, with a root mean square of 5.93. On their own k-mesh, these sums have 0.38 states per eV and atom at the Fermi level.", "The resistivity times λ is 12.3 × 10⁻¹⁶ Ω m² in the ab plane and 7.48 along c, with a harmonic mean of 10.1."]}, "run_times": {"this_property": ["r²SCAN single point with band energies, 2 runs (8 atoms, 484 k-points): 13 s (bands at 98 k-points) and 19 s (bands at 225 k-points) on 4 vCPUs (AMD EPYC).", "r²SCAN single point with band energies, 12 runs (8 atoms, 484 k-points): from 10 s to 17 s (both of those: bands at 715 k-points) on 16 vCPUs (AMD EPYC), summing to 2.4 min.", "BoltzTraP2, band interpolation and Boltzmann transport, 4 runs (8 atoms): from 12 s (8 bands, 98 irreducible k-points) to 31 s (10 bands, 1,368 irreducible k-points) on 4 vCPUs (AMD EPYC), summing to 75 s.", "BoltzTraP2, band interpolation and Boltzmann transport (8 atoms, 10 bands, 3,575 irreducible k-points): 90 s on 32 vCPUs (AMD EPYC).", "Together these used 94 vCPU-minutes."]}}